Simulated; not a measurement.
{"formula": "GaGe2Sb", "space_group": "I-42d", "property": "effective masses", "method": {"name": "r²SCAN+rVV10 without spin–orbit coupling or phonons, as the bare bands' conductivity masses, averaged over each edge's carriers at 300 K", "program": "The DFT code and BoltzTraP2 26.3.1", "known_error": "Our tests don't cover masses that fail their checks, or that are from a gap under 0.1 eV."}, "notes": ["Carrier masses, by BoltzTraP2 on the DFT code's bands in r²SCAN+rVV10 without spin–orbit coupling, whose gap is 0.06 eV. They are averaged over the carriers in all of a band edge's valleys at 300 K, with one relaxation time. The figures in these notes are only a guide, and aren't given as values."], "caution": "Some of these results are doubtful; see the notes after them.", "values": {"electron_mass_mₑ": null, "hole_mass_mₑ": null}, "structure": {"cell": {"a": 5.894, "c": 11.834}, "sites": [["Ga", "4a", 0, 0, 0], ["Ge", "8d", 0.2203, 0.25, 0.125], ["Sb", "4b", 0, 0, 0.5]], "relaxed_in": "r²SCAN+rVV10", "starting_structure": "a calculated one from the Alexandria database"}, "ground_state": {"method": "r²SCAN+rVV10", "program": "dft", "energy_above_hull_meV_per_atom": 111, "magnetic_order": "none"}, "notes_on_the_results": {"notes": ["Electrons, whose edge lies at Γ: 0.029 mₑ in the ab plane and 0.027 along c, with a harmonic mean of 0.028. Their density-of-states mass, with all bands and valleys, is 0.017 mₑ. At the edge's own wavevector, the next band lies 0.56 eV higher. Among the states within 0.1 eV of the edge, that vertical distance falls to about 0.46 eV.", "Holes, whose edge lies at Γ: 0.22 mₑ in the ab plane and 0.23 along c, with a harmonic mean of 0.22. Their density-of-states mass, with all bands and valleys, is 0.66 mₑ. Two bands meet at the edge, to within 5 meV.", "With a gap under 0.1 eV the masses are unsure, since a slight error in the levels could close it, or change a light mass greatly.", "A check of the slopes at some points suggests that the interpolation makes the electrons about 11% too heavy.", "The remaining notes are on the crystal's structure and ground state.", "In r²SCAN+rVV10, a gap as narrow as this crystal's is often half the real one, or less."]}, "run_times": {"this_property": ["r²SCAN+rVV10 single point with band energies (8 atoms, 245 k-points, bands at 30 k-points): 17 s on 4 vCPUs (AMD EPYC).", "r²SCAN+rVV10 single point with band energies, 5 runs (8 atoms, 245 k-points): from 13 s (bands at 130 k-points) to 20 s (bands at 253 k-points) on 16 vCPUs (AMD EPYC), summing to 81 s.", "BoltzTraP2, band interpolation and Boltzmann transport (8 atoms, 5 bands, 629 irreducible k-points): 19 s on 4 vCPUs (AMD EPYC).", "Together these used 24 vCPU-minutes."]}}